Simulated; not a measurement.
{"formula": "MgGeP2", "space_group": "I-42d", "property": "core-level shift in X-ray photoemission", "of": {"line": "Ge 3d", "reference": "germanium, in space group 227"}, "method": {"name": "r²SCAN without spin–orbit coupling, with a core electron taken out of one atom in a supercell of 64 atoms, and the valence electrons relaxed (ΔSCF). Our own script subtracts the reference crystal's result", "program": "VASP 6.6.1, with our DFT code and pydefect 0.10.1 for a charged supercell's images", "known_error": "In our tests on 31 lines of mostly covalent crystals with a gap and no oxygen or halogen, it missed the measured shifts by 0.3 eV on average, usually too high, and by about 0.9 in diamond, AlN and ZnS, while in ionic oxides most shifts were about 1 eV too high."}, "notes": ["The hole leaves the supercell charged. The screening part includes a correction of +0.22 eV for its periodic images, with the electrons' permittivity of 8.2 to 8.8 that our DFT code gives in r²SCAN.", "Counted from the valence band's top, as the known error's measurements of such crystals are too, a shift tells as much of that top as of the atom's charge. Counted from the Fermi level, as most spectra are, the line would lie higher by up to that top's real distance from the conduction band. The top is r²SCAN's, whose error differs between kinds of state, so a small shift between two crystals with unlike tops may be the functional's.", "The reference is counted from its valence band's top, so the shift is higher than it would be from its Fermi level, by up to its gap. The reference's hole is corrected for its periodic images, and that is subtracted with it.", "A positive shift is a higher binding energy than the reference's. The initial-state part is from the level's depth in the ground state, and the screening part is positive where the hole is screened less well than in the reference. Satellites, vibrations and surfaces are left out.", "The level's depth is from the crystal's own cell, and the screening part from two runs of the supercell with the same settings, with the hole and without. There the hole's atom is a species of its own, and the others may have softer PAW files.", "The reference was calculated at its measured structure.", "The remaining notes are on the crystal's structure and ground state.", "The gap in r²SCAN is typically 20 to 30% too narrow, by our tests."], "values": {"binding_energy_from_the_valence_band_top_eV": 29.41, "binding_energy_shift_eV": 0.05, "initial_state_part_eV": -0.19, "screening_part_eV": 0.24, "counted_from": "the valence band's top", "reference_counted_from": "the valence band's top"}, "structure": {"cell": {"a": 5.766, "c": 10.611}, "sites": [["Mg", "4a", 0, 0, 0], ["Ge", "4b", 0, 0, 0.5], ["P", "8d", 0.2805, 0.25, 0.125]], "relaxed_in": "r²SCAN", "starting_structure": "a calculated one from the Materials Project"}, "ground_state": {"method": "r²SCAN", "program": "our DFT code", "energy_above_hull_meV_per_atom": 4, "magnetic_order": "none"}, "run_times": {"this_property": ["Our DFT code, r²SCAN DFPT permittivity and Born charges with their ground state (8 atoms, 5×5×5 k-mesh, 6×6×6 k-mesh for the field's response in a reduced basis): 42 s on 16 vCPUs (AMD EPYC).", "Our DFT code, r²SCAN DFPT permittivity and Born charges with their ground state (2 atoms, 9×9×9 k-mesh, 12×12×12 non-uniform k-mesh for the field's response in a reduced basis): 34 s on 4 vCPUs (Intel Xeon).", "pydefect, image-charge correction, 2 runs: 2 s each on 4 vCPUs (AMD EPYC).", "Its runs, timed or not, include those on its reference."]}}